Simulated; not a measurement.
{"formula": "MnRh6Cu", "space_group": "P4/mmm", "property": "Bader charges", "method": {"name": "r²SCAN, with Bader's analysis of the density", "program": "our DFT code", "known_error": "In our tests on over 100 crystals, our DFT code's and VASP's mean charges of an element differed by 0.01 e in the median, and by about 0.3 e at most, in perchlorates, where our DFT code's match a calculation with all the electrons."}, "notes": ["Sites are numbered by element in the order of the structure's list, and are given only where an element's atoms differ by 0.05 e or more.", "A Bader charge is not an oxidation state: in a salt it's usually smaller, and in an alloy it also counts how the atoms share the space.", "Our own script averages the atoms' charges, and gives any maximum of the density on a bond between two like atoms of a non-metal or metalloid to those atoms.", "Electrons between the atoms, as in an electride, count as an atom's unless the density has a maximum there.", "The remaining notes are on the crystal's structure and ground state.", "r²SCAN can give a metal moments that are too large, or that the real one lacks, and can choose the wrong order."], "structure": {"cell": {"a": 3.784, "c": 7.538}, "sites": [["Mn", "1a", 0, 0, 0], ["Rh", "1c", 0.5, 0.5, 0], ["Rh", "1d", 0.5, 0.5, 0.5], ["Rh", "4i", 0, 0.5, 0.2509], ["Cu", "1b", 0, 0, 0.5]], "relaxed_in": "r²SCAN", "starting_structure": "a calculated one from the Alexandria database"}, "values": {"mean_charges_e": {"Mn": 0.93, "Rh": -0.2, "Cu": 0.27}, "charges_of_unlike_sites_e": {"Rh1": -0.27, "Rh2": -0.12, "Rh3": -0.2}, "mean_basin_volumes_Å3": {"Mn": 9.7, "Rh": 14.6, "Cu": 10.4}}, "ground_state": {"method": "r²SCAN", "program": "our DFT code", "energy_above_hull_meV_per_atom": 61, "magnetic_order": "antiferromagnetic"}, "run_times": {"this_property": ["Our DFT code, r²SCAN single point with Bader charges (16 atoms, 392 k-points, spin-polarised): 27 s on 16 vCPUs (AMD EPYC)."]}}